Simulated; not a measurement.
{"formula": "LiPuO3", "space_group": "Pnma", "property": "relaxed structure and formation energy", "method": {"name": "r²SCAN+U (U = 1 eV on Pu)", "program": "dft", "known_error": "On 18 oxides and halides of Np and Pu in our tests, each left out of the fit of its elements' energies, it missed measured formation enthalpies by 0.04 eV per atom on average, but, partly against estimated enthalpies, it put some halides 0.05 to 0.27 too low."}, "notes": ["The values with spin–orbit coupling rest on a further run, with no atom moved and the spins started along c. All the others leave it out.", "The hull is built from a list of measured and predicted phases of these elements, in the same method. Most of those were relaxed by a learned potential and then loosely by DFT, which in a few left the potential's cell as it was.", "The energies of the metals with a U, and of O₂, F₂ and Cl₂, each have a shift that is fitted to measured formation enthalpies.", "The density takes Pu's mass number as 244.", "A label such as O1 counts that element's sites, in the structure's order.", "The formation energy is relative to bcc Li, Pu's fitted energy and O₂'s fitted energy.", "The moments on plutonium are the spins alone, without the orbital moment, which opposes the spin and is usually as large or larger. The real moments on plutonium, and their order, may be quite different, or they may vanish.", "Plutonium has no stable isotope, so this crystal is radioactive.", "The formation energy isn't corrected for spin–orbit coupling.", "In our tests on NpO₂ and PuO₂, the gap in r²SCAN+U was 0.9 to 1.4 eV too narrow (against the measured gaps in McCleskey et al., J. Appl. Phys. 113, 013515, 2013).", "r²SCAN+U can choose the wrong magnetic order, or give one to a crystal that really has none."], "caution": "Some of these results are doubtful; see the notes after them.", "structure": {"cell": {"a": 5.766, "b": 8.053, "c": 5.439}, "sites": [["Li", "4c", -0.0361, 0.25, 0.4915], ["Pu", "4a", 0, 0, 0], ["O", "4c", 0.4525, 0.25, 0.3683], ["O", "8d", 0.1906, 0.5688, 0.3347]], "relaxed_in": "r²SCAN+U (U = 1 eV on Pu)", "before_relaxation": {"source": "a calculated one from the Open Quantum Materials Database", "left_out_as_compressed": true, "compared_with": "the relaxed cell, which is over 3% larger"}}, "values": {"formation_energy_eV_per_atom": -2.754, "energy_above_hull_meV_per_atom": 107, "band_gap_eV": 0.73, "gap_is_direct": true, "least_direct_gap_eV": 0.73, "density_g_per_cm3": 7.86, "volume_Å3_per_atom": 12.63, "magnetic_order": "ferromagnetic", "kind_of_order_is_decided_in_this_method": true, "net_moment_μB_per_formula_unit": 3.0, "band_gap_with_spin_orbit_eV": 0.72, "dimensions_of_bonding": 3, "is_polar": false, "nearest_neighbours_Å": {"Li–O": 1.95, "Pu–O": 2.07}, "neighbours": {"Li": "3 O (2 at 1.95 and 1 at 1.96 Å) [LiO₃, with angles of 97 and 118°]", "Pu": "6 O (2 at 2.07, 2 at 2.15 and 2 at 2.20 Å) [PuO₆ octahedron]", "O1": "1 Li at 1.96 Å and 2 Pu at 2.15 Å", "O2": "1 Li at 1.95 Å and 2 Pu at 2.07 and 2.20 Å"}, "shortest_distances_of_other_pairs_Å": {"Li–Pu": 3.35, "Li–Li": 3.9, "Pu–Pu": 3.96}, "lowest_mixture_of_other_formulas": [{"formula": "PuO2", "space_group": "Fm-3m", "share_of_atoms": 0.48, "formation_energy_eV_per_atom": -3.613, "structure_is_from": "the Materials Project"}, {"formula": "Li5PuO6", "space_group": "C2/m", "share_of_atoms": 0.48, "formation_energy_eV_per_atom": -2.348, "structure_is_from": "Alexandria"}, {"formula": "O2", "share_of_atoms": 0.04}], "energy_above_that_mixture_meV_per_atom": 107}, "notes_on_the_results": {"notes": ["DFT reaches this structure both by itself and after a learned potential has taken the relaxation's first steps. No distortion of lower symmetry was looked for, except any that an order of spins or orbitals brings, so the crystal may be unstable against one.", "Through its 3 O, Li shares corners with 6 Pu. Through its 6 O, Pu shares corners with 6 Li and 6 Pu (Pu–O–Pu 136 to 138°).", "Another structure of this formula, one built by analogy with a form of LiUO₃, in space group R3c, lies 23 meV per atom below the crystal. That structure has a formation energy of −2.777 eV per atom and 12.3 Å³ per atom, and is listed with 10 atoms in its primitive cell. On its own mesh of k-points, that structure's gap is 0.9 eV in r²SCAN+U (a full calculation may find another magnetic order, and a gap that differs by about 1 eV).", "The gap depends on the magnetic order: on the k-points of the final runs in r²SCAN+U, an order with opposed spins at +10.0 meV per Pu has a gap about 0.5 eV wider than the given order's.", "Occupations of the f shells' natural orbitals, out of 1 for each spin, with U = 1 eV on Pu: Pu, majority 0.98 × 3, 0.37, 0.31, 0.27, 0.04 and minority 0.23, 0.19, 0.17, 0.08, 0.07, 0.06, 0.00. These 5f orbitals are found without spin–orbit coupling, which would mix them, so the real states are combinations of them.", "The electrons with a U may settle in several states, and this is the lowest that a search found in this cell.", "The band gap is direct, at Γ. Both edges of the gap belong to the majority spin."]}, "run_times": {"relaxation_and_ground_state": ["The learned potential PET-OMat, first guess at the structure, which DFT may not use (20 atoms): 13 s on 4 vCPUs (AMD EPYC).", "r²SCAN+U single point, 11 runs (20 atoms): from 47 s (75 k-points, light settings) to 3.4 min (36 k-points, spin-polarised) on 4 vCPUs (Intel Xeon), summing to 23 min.", "r²SCAN+U single point, 24 runs (spin-polarised): from 20 s (20 atoms, 75 k-points, light settings) to 31 min (80 atoms, 48 k-points) on 16 vCPUs, summing to 68 min.", "r²SCAN+U search for the lowest filling of the orbitals, 3 runs (20 atoms, spin-polarised, light settings): from 48 s (12 k-points) to 7.1 min (18 k-points) on 4 vCPUs (Intel Xeon), summing to 13 min.", "r²SCAN+U relaxation, 3 runs (spin-polarised): from 94 s (20 atoms, 36 k-points, 10 steps) to 14 min (40 atoms, 96 k-points, 5 steps) on 16 vCPUs, summing to 21 min.", "r²SCAN+U single point with band energies, 3 runs (20 atoms, spin-polarised): from 46 s (75 k-points, bands at 17 k-points) to 2.1 min (192 k-points, bands at 117 k-points) on 16 vCPUs (Intel Xeon), summing to 4.5 min.", "r²SCAN+U+SOC single point with band energies (20 atoms, 75 k-points, bands at 17 k-points): 4.8 min on 16 vCPUs (Intel Xeon).", "Together these used 28 vCPU-hours."]}}